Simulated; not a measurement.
{"formula": "Rb2CaP2O6", "space_group": "R-3m", "property": "relaxed structure and formation energy", "method": {"name": "r²SCAN", "program": "dft", "known_error": "On oxides and halides in our tests, it missed measured formation enthalpies by 0.07 eV per atom and volumes by 1% on average. Its competing phases and elements may have used any of our builds. Put on one zero, their energies agreed within 0.13 meV per atom in nine of ten, but about one magnetic run in fifty ended in another state."}, "notes": ["A learned potential took the relaxation's first steps, and DFT finished it. No distortion of lower symmetry was looked for, except any that an order of spins or orbitals brings, so the crystal may be unstable against one.", "The hull is built from a list of measured and predicted phases of these elements, in the same method. Most of those were relaxed by a learned potential and then loosely by DFT, which in a few left the potential's cell as it was.", "The formation energy is relative to bcc Rb, fcc Ca, black P (measured enthalpies usually start from red P or else from white P, which lies higher) and O₂ molecules.", "Our list of phases has no other structure of this formula, so none was compared.", "The gap in r²SCAN is typically 20 to 30% too narrow, by our tests."], "structure": {"cell": {"a": 5.883, "c": 17.136}, "sites": [["Rb", "6c", 0, 0, 0.2281], ["Ca", "3a", 0, 0, 0], ["P", "6c", 0, 0, 0.4362], ["O", "18h", 0.1445, 0.8555, 0.5889]], "relaxed_in": "r²SCAN", "before_relaxation": {"source": "a calculated one from the Alexandria database", "space_group": "R-3m", "cell": {"a": 5.942, "c": 17.402}, "sites": [["Rb", "6c", 0, 0, 0.2279], ["Ca", "3a", 0, 0, 0], ["P", "6c", 0, 0, 0.4364], ["O", "18h", 0.1444, 0.8556, 0.5885]]}}, "values": {"formation_energy_eV_per_atom": -2.647, "energy_above_hull_meV_per_atom": 0, "cohesive_energy_eV_per_atom": 5.14, "band_gap_eV": 5.55, "gap_is_direct": false, "least_direct_gap_eV": 6.16, "density_g_per_cm3": 3.58, "volume_Å3_per_atom": 15.56, "magnetic_order": "none", "dimensions_of_bonding": 3, "is_polar": false, "nearest_neighbours_Å": {"P–O": 1.53, "Ca–O": 2.34, "Rb–O": 2.99}, "neighbours": {"Rb": "12 O (6 at 2.99, 3 at 3.22 and 3 at 3.46 Å) [distorted RbO₁₂ cuboctahedron]", "Ca": "6 O at 2.34 Å [CaO₆ octahedron]", "P": "3 O at 1.53 Å and 1 P at 2.19 Å", "O": "1 P at 1.53 Å, 1 Ca at 2.34 Å and 4 Rb (2 at 2.99, 1 at 3.22 and 1 at 3.46 Å)"}, "shortest_distances_of_other_pairs_Å": {"Rb–P": 3.4, "Rb–Ca": 3.85, "Rb–Rb": 4.0}, "lowest_mixture_of_other_formulas": [{"formula": "Rb2CaP2O7", "space_group": "P2_1/c", "share_of_atoms": 0.574, "formation_energy_eV_per_atom": -2.734, "structure_is_from": "OQMD"}, {"formula": "RbCaPO4", "space_group": "P2_1/m", "share_of_atoms": 0.301, "formation_energy_eV_per_atom": -2.849, "structure_is_from": "Alexandria"}, {"formula": "Rb3PO4", "space_group": "Pnma", "share_of_atoms": 0.077, "formation_energy_eV_per_atom": -2.357, "structure_is_from": "the Materials Project"}, {"formula": "Rb3P7", "space_group": "P4_1", "share_of_atoms": 0.048, "formation_energy_eV_per_atom": -0.522, "structure_is_by_analogy": true}], "energy_above_that_mixture_meV_per_atom": -13}, "notes_on_the_results": {"notes": ["Through its 6 O, Ca shares corners with 6 P. Through its 3 O, P shares corners with 3 Ca. That count leaves out Rb.", "The relaxed crystal is itself among the listed phases, one from Alexandria.", "No moments survive from a start with parallel spins.", "The band gap is indirect, from the zone-boundary point k = (0, 0, 1.5) to Γ. The least direct gap lies at Γ. Here k is in the reciprocal axes of the conventional cell."]}, "run_times": {"relaxation_and_ground_state": ["The learned potential PET-MAD, first guess at the structure, which DFT may not use (11 atoms): 10 s on 4 vCPUs (AMD EPYC).", "r²SCAN single point, 2 runs (11 atoms): 8 s (4×4×4 k-mesh, spin-polarised) and 8 s (245 k-points) on 4 vCPUs (AMD EPYC).", "r²SCAN relaxation (11 atoms, 4×4×4 k-mesh, 6 steps): 8 s on 4 vCPUs (AMD EPYC).", "r²SCAN single point with band energies, 3 runs (11 atoms, 4×4×4 k-mesh): from 6 s (bands at 13 k-points) to 9 s (bands at 61 k-points) on 4 vCPUs (AMD EPYC), summing to 21 s.", "Together these used 3.7 vCPU-minutes."]}}